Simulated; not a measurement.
{"formula": "YbAgGe", "space_group": "P-62m", "property": "magnetic ordering temperature, exchange couplings and magnons", "method": {"name": "r²SCAN linear response, with a classical Monte Carlo", "program": "The DFT code and UppASD 6.0.2"}, "notes": ["The spins are turned slightly, with all the electrons free to relax, and the energy is mapped on E = −Σ J e·e over pairs of unit vectors, so a positive J favours parallel spins.", "The response is on a k-mesh of 588 points, with 102 empty bands and a smearing of 0.1 eV.", "The Curie–Weiss temperature is much rougher than an ordering temperature, and can have the wrong sign where couplings compete.", "The remaining notes are on the crystal's structure and ground state.", "r²SCAN binds trivalent Yb too weakly, by about 0.6 eV for each Yb atom beyond its usual error, and divalent YbCl₂ by 0.4, in our tests against measurement. It also puts Yb's filled 4f levels too high, which narrows the gap of a compound of divalent Yb or closes it."], "caution": "Some of these results are doubtful; see the notes after them.", "structure": {"cell": {"a": 7.108, "c": 4.239}, "sites": [["Yb", "3f", 0.4215, 0, 0], ["Ag", "3g", 0.7535, 0, 0.5], ["Ge", "1a", 0, 0, 0], ["Ge", "2d", "1/3", "2/3", 0.5]], "relaxed_in": "r²SCAN", "starting_structure": "a measured one from the Crystallography Open Database"}, "values": {"curie_temperature_K": null}, "measured": ["The measured magnetic order is antiferromagnetic, with k = (1/3, 0, 1/3), at 0.1 K, by neutron diffraction, on single crystals (Fåk et al., arXiv:cond-mat/0410736, 2004).", "The measured Néel temperature is 0.95 ± 0.05 K, by resistivity and heat capacity, on a single crystal (Morosan et al., arXiv:cond-mat/0309327, 2003).", "The measured Weiss temperature is −30.1 K, a mean over directions, from the magnetic susceptibility, on a single crystal (Morosan et al., arXiv:cond-mat/0309327, 2003).", "A real order can be non-collinear, or repeat over a longer distance than any of the few arrangements that are calculated.", "A measured Weiss temperature is the intercept of a fit, and depends on the range that is fitted and on the crystal field as well as on the exchange."], "ground_state": {"method": "r²SCAN", "program": "dft", "energy_above_hull_meV_per_atom": 0, "magnetic_order": "ferromagnetic", "kind_of_order_is_decided_in_this_method": false}, "notes_on_the_results": {"notes": ["Because of the f moments of Yb, none of the figures below is given as a value.", "In this calculation it is a metal. Its spins are Yb 0.42 μB, with what they induce around them. Spin–orbit coupling is left out, and the functional describes the f moments of Yb badly, so what follows may be far from the truth.", "The chief couplings in meV, each with the first atom's number of such neighbours: Yb–Yb +0.19 (4 at 3.68 Å), +0.66 (2 at 4.24 Å), −0.12 (2 at 5.19 Å), +0.18 (8 at 5.62 Å), −0.15 (2 at 7.11 Å), −0.11 (2 at 7.11 Å), −0.03 (4 at 7.11 Å), −0.06 (4 at 8.28 Å), −0.03 (4 at 8.28 Å), +0.01 (8 at 8.28 Å).", "All of one atom's couplings add up to: Yb +2.11 meV. The model fades them out between 7 and 14 Å, and each sum is of the faded ones, though the chief couplings are given whole.", "Cooled in UppASD, the model ends in a spiral or canted state, 0.56 meV per spin below this order. That gain is 34.8% of the cooled state's energy. In that state the Yb–Yb pairs at 5.62 Å that are parallel in this order have a mean cosine of +0.50, and the Yb–Yb pairs at 7.11 Å that are parallel in this order have a mean cosine of −0.38.", "In a classical Monte Carlo (UppASD) the cooled state orders at 8.1 K, against 13 K in mean field. That state isn't the collinear order that was calculated. Couplings from small turns may not hold so far from the calculated order, so they suggest only that turning some spins would lower it. Moments this small change their size as they turn, which the model leaves out, so the temperatures may be wrong by a factor of two or more. The Curie–Weiss temperature is +8.2 K.", "The remaining notes are on the crystal's structure and ground state.", "The magnetic order is undecided, since the lowest states are too close to rank with confidence. DFT often gives a metal weak moments that the real one lacks, so this one's may not be real.", "Spin–orbit coupling takes the ground state's density of states at the Fermi level from 1.73 to 2.12 per eV per atom. So large a change may come from a sharp peak, and is then unreliable.", "Spin–orbit coupling takes the ground state's largest spin moment from 0.39 to 0.24 μB."]}, "run_times": {"this_property": ["r²SCAN single point (9 atoms, 112 k-points, spin-polarised, light settings): 64 s on 4 vCPUs (AMD EPYC).", "r²SCAN single point with exchange couplings (9 atoms, 588 k-points, spin-polarised): 16 min on 16 vCPUs (AMD EPYC).", "UppASD, classical Heisenberg Monte Carlo temperature scan with the model's ground state (3 spins and 273 couplings per cell, supercells of some thousands of spins): 52 s on 16 vCPUs (AMD EPYC).", "Together these used 4.7 vCPU-hours."]}}